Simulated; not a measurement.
{"formula": "TlCa2BiCl8", "space_group": "P2/m", "property": "refractive index and optical absorption", "method": {"name": "r²SCAN with spin–orbit coupling, by independent particles, with the shift that would give HSE06's gap without the coupling, and without excitons, local fields or phonons", "program": "dft", "known_error": "In our tests it missed 15 measured gaps of compounds of Tl, Pb or Bi by 0.4 eV on average, mostly too low, and eight refractive indices were 4% too high."}, "notes": ["Each transition is smeared by 0.1 eV, which limits how well an onset is placed.", "In our tests on five halides of Tl or Pb, HSE06's gap with the coupling was 0.4 to 1.0 eV narrower than the measured one.", "The remaining notes are on the crystal's structure and ground state.", "Without spin–orbit coupling, the gap in r²SCAN+rVV10 of a compound of Pb, Bi or Po can be far wider than the real one, as it is in PbTe and Bi₂Te₃.", "With spin–orbit coupling a gap in r²SCAN+rVV10 is usually too narrow, so it needn't be nearer the real one than the gap without."], "structure": {"cell": {"a": 6.329, "b": 8.57, "c": 6.574, "beta": 90.05}, "sites": [["Tl", "1a", 0, 0, 0], ["Ca", "2l", 0.5, 0.2458, 0.5], ["Bi", "1b", 0, 0.5, 0], ["Cl", "2m", 0.2642, 0, 0.6164], ["Cl", "2n", 0.2539, 0.5, 0.6548], ["Cl", "4o", 0.2612, 0.282, 0.157]], "relaxed_in": "r²SCAN+rVV10", "starting_structure": "a calculated one from the Alexandria database"}, "values": {"refractive_index_at_long_wavelengths": 1.9, "electronic_permittivity": 3.62, "refractive_index_at_589_nm": 1.97, "refractive_index_at_589_nm_by_polarisation": {"nearly perpendicular to the ab plane": 1.97, "along b": 1.98, "at 4° from a": 1.98}, "birefringence_at_long_wavelengths": 0.015, "birefringence_at_589_nm": 0.011, "abbe_number": null, "onset_of_direct_absorption_at_1_per_μm_eV": 3.56, "onset_above_band_gap_eV": 0.97, "onset_of_direct_absorption_at_10_per_μm_eV": 3.73, "direct_absorption_at_589_nm_per_μm": 0, "efficiency_of_an_ideal_solar_cell_0.5_μm_thick_by_direct_absorption_percent": 3.2}, "ground_state": {"method": "r²SCAN+rVV10", "program": "dft", "energy_above_hull_meV_per_atom": 69, "magnetic_order": "none"}, "notes_on_the_results": {"notes": ["Every transition is moved up by 0.52 eV, which without the coupling would make the least direct gap 3.51 eV, as in HSE06. The coupling narrows r²SCAN's least direct gap by 0.86 eV, to 2.13 eV, which the shift makes 2.65 eV. It narrows r²SCAN's band gap by 0.92 eV, and the same change turns the 3.51 eV in HSE06 into 2.59 eV.", "Direct absorption that is under 1 per μm, but can still matter in a thick piece, begins at the least direct gap of 2.65 eV.", "The polarisations' onsets lie close together: their spread, from where one reaches 1 per μm to where all do, is 0.05 eV.", "Up to 10 eV, the mean ε₂, smoothed by 0.1 eV, has peaks of 2.0 at 3.9 eV, 3.7 at 5.5 eV and 4.1 at 7.1 eV.", "The mean index rises by 0.0643 from 656 to 486 nm, for an Abbe number of 15.1, which doesn't count, since the crystal absorbs at or near those wavelengths.", "Sunlight (AM1.5G) offers 5.2 mA/cm² above the band gap of 2.59 eV, of which a film 500 nm thick on a mirror, with no reflection at its front, absorbs 1.5 by direct transitions. With only the radiative loss of a perfect absorber with that gap, a film's efficiency would be 3.2%.", "Without the coupling, by the same functional and shift, absorption would reach 1 per μm at 4.43 eV, which is 0.92 eV above its band gap of 3.51 eV; the index at 589 nm would be 1.92; the Abbe number would be 23.1; a film's efficiency would be 0.3%."]}, "run_times": {"this_property": ["r²SCAN single point, 2 runs (12 atoms): 15 s (36 k-points) and 19 s (96 k-points) on 4 vCPUs (Intel Xeon).", "r²SCAN single point with band energies (12 atoms, 36 k-points, bands at 90 k-points): 6 s on 16 vCPUs (AMD EPYC).", "r²SCAN single point with band energies, 2 runs (12 atoms, 36 k-points): 17 s (bands at 23 k-points) and 19 s (bands at 30 k-points) on 4 vCPUs (Intel Xeon).", "HSE06 single point with band energies (12 atoms, 36 k-points, bands at 6 k-points): 38 s on 16 vCPUs (Intel Xeon).", "r²SCAN+SOC single point with band energies (12 atoms, 36 k-points, with a search for the band edges over many further k-points): 19 s on 16 vCPUs (Intel Xeon).", "r²SCAN+SOC single point with independent-particle optics (12 atoms, 36 k-points, 972-point k-mesh for the optics, 250 bands): 3.4 min on 16 vCPUs (AMD EPYC).", "r²SCAN single point with independent-particle optics (12 atoms, 36 k-points, 972-point k-mesh for the optics, 125 bands): 81 s on 16 vCPUs (Intel Xeon).", "r²SCAN single point with independent-particle optics (12 atoms, 54 k-points, 125 bands, k·p interpolation between the k-points): 91 s on 4 vCPUs (Intel Xeon).", "Together these used 1.7 vCPU-hours."]}}